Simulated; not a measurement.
{"property": "hyperfine couplings of a paramagnetic defect, as ESR and ENDOR would see them", "host": "rutile SnO₂", "formula": "SnO2", "defect": "N on a site of O", "symbol": "N_O", "charge": 2, "spin_S": "1/2", "method": "Every coupling is calculated by DFT, and not measured, in the plane-wave PAW program VASP 6.6.1 (a patched build), with the tensors as in Szász, Hornos, Marsman and Gali (Phys. Rev. B 88, 075202). Each is under its method's name: the screened hybrid HSE06; DD-PBE0, an unscreened hybrid with a share of 1/ε∞ = 0.243 of exact exchange (with ε∞ from r²SCAN in our DFT code); the meta-GGA r²SCAN; or the GGA PBEsol. With less exact exchange a trapped carrier tends to spread further. The cell has 120 sites, on r²SCAN's lattice from our DFT code, with the Γ point alone, a cutoff of 400 eV and the PAW files N, O and Sn_d_GW. The starting structure and the spin came from an earlier search over sites, shapes and spins, in r²SCAN and HSE06 in our DFT code. HSE06 relaxed it at that spin, aiming at forces under 0.05 eV/Å. Each method was then made self-consistent at that one structure and spin, from HSE06's orbitals. The contact term includes VASP's perturbative term for the core's polarisation at N and O, which VASP finds with a GGA's potential in every method. It leaves out the frozen core's polarisation at Sn. The calculation is scalar-relativistic, with no spin–orbit coupling, and so has no g shift and no orbital term. It has no vibrations either. Nuclear spins, moments and abundances are from EasySpin's table, after Stone (IAEA INDC(NDS)-0658 and 0650).", "lab_check": "For nuclei other than transition-metal guests' own, the method passed its check against 73 measured couplings of 45 centres: HSE06's median error in a coupling's size was 7%, with 65 within 30%. DD-PBE0's was 7%, r²SCAN's 10% and PBEsol's 19%. HSE06's median error in 16 measured quadrupole couplings' sizes was 8%, and 58 of 71 centres had the point group of their source's model. Signs weren't checked, and many of the measured values were read from abstracts or from others' tables. Another 8 measured centres have no finished calculation.", "known_error": "In tests in HSE06 on a few centres, the largest coupling of the atom with the most spin changed by up to 7% in a cell twice as large (5 centres, in SiC, AlN, Si₃N₄ and HfO₂), by up to 3% with a higher cutoff and finer grids (9 centres), and by under 1% when relaxed further (10). In the first two of those tests, weaker couplings changed by up to 11% and 6%. All of those were at the Γ point. For five more centres in smaller cells of InGaZnO₄, In₂O₃ and ZnO, three of them at a mean-value point, the higher cutoff and finer grids changed none by over 4%. In narrower gaps the spin reaches further, and the errors are larger: for Se⁺ in Si, in PBEsol, 512 sites on a mesh changed the nearest Si's coupling by about 20%, and a weaker one by over a factor of two. Each PAW file was tested on a few small radicals or free ions, against all-electron X2C in PySCF in the same functional, with the coupling's operator by our own code. Each isotope below has VASP's error in a for the worst test with s-like spin, and for the worst with pure p or d spin, whose a comes from polarisation alone, where there was such a test. Those errors are percentages of the all-electron HSE06 value, and a positive one lies on the side away from zero. With p or d spin, much of r²SCAN's and PBEsol's difference from HSE06 in a is this error in the core's treatment, so b and the atoms' spins compare the functionals more fairly. The field gradients weren't tested in that way. Quadrupole couplings of B, Zn, Ga, Ge and In may be somewhat off. Searching 61 defects again, with three times the random moves, found a lower state at 7 of their 183 stable charges (4%).", "definitions": "Couplings are for H = S·A·I, with the state's whole spin S, and include the sign of the isotope's magnetic moment. The isotropic part a is the contact term. The axial part b is half of the dipolar principal value of largest size, so an axial tensor has a + 2b along its axis and a − b across it. At g = 2, 28.0 MHz splits a line by 1 mT. Vzz is the electric field gradient's principal value of largest size, and η is |Vxx − Vyy|/|Vzz|. In the methods other than HSE06, b and Vzz are from the principal values whose axes lie nearest to HSE06's. An atom's spin is the net spin, in electrons, of all the space that is nearer to it than to any other atom, so a vacancy's is shared among its neighbours. The parts by angular momentum are those within its PAW sphere, which misses much of a diffuse orbital and can take in some of a neighbour's. Places are in Å from the defect's middle. They and the axes are in the Cartesian frame of the primitive cell below. A small v is a vacancy.", "notes": ["In the search this charge was never the lowest, at any Fermi level in the gap, so it would be seen only out of equilibrium, as after light or irradiation."], "structure_in_HSE06": {"in_words": "One N lies between the sites, with 1 O at 1.40 Å and 2 Sn at 2.06 to 2.25 Å. A 3-fold site of O is empty, 1.19 Å from the N.", "atoms_as_element_x_y_z_spin": ["N 0.03 -0.44 -0.40 0.80", "O 0.19 -1.55 -1.23 0.10", "Sn 1.77 -1.01 0.56 -0.01", "Sn -0.99 1.33 -1.32 0.00", "Sn -1.10 1.47 2.13 0.00", "O -1.79 2.16 0.38 0.00", "O 2.43 -0.14 -1.20 0.05", "O -2.47 -0.09 -1.24 0.01", "O 0.02 0.49 -2.91 0.01", "O 0.49 2.73 1.97 0.00", "O 0.51 2.74 -1.19 0.00", "O -2.35 -0.11 1.96 0.00", "O 0.58 -1.91 2.00 0.00"]}, "spin_on_all_atoms_by_element": {"HSE06": {"N": 0.8, "O": 0.2, "Sn": 0.01}, "DD-PBE0": {"N": 0.8, "O": 0.2, "Sn": 0.01}, "r²SCAN": {"N": 0.78, "O": 0.21, "Sn": 0.01}, "PBEsol": {"N": 0.71, "O": 0.28, "Sn": 0.01}}, "isotopes": {"¹⁴N": {"I": "1", "γ/2π_MHz/T": 3.078, "Q_barn": 0.02044, "natural_abundance_percent": 99.632, "tests_on_radicals": {"with s-like spin": {"all_electron_a_in_HSE06_MHz": 127, "VASP's_error_percent": {"HSE06": 2, "r²SCAN": 13, "PBEsol": 5}}, "with pure p spin": {"all_electron_a_in_HSE06_MHz": 26.2, "VASP's_error_percent": {"HSE06": 6, "r²SCAN": 67, "PBEsol": 22}}, "VASP's_error_in_b_in_HSE06_percent": 3}}, "¹¹⁹Sn": {"I": "1/2", "γ/2π_MHz/T": -15.966, "natural_abundance_percent": 8.59, "tests_on_radicals": {"with s-like spin": {"all_electron_a_in_HSE06_MHz": -4108, "VASP's_error_percent": {"HSE06": -2, "r²SCAN": -3, "PBEsol": 4}}, "with pure p spin": {"all_electron_a_in_HSE06_MHz": -1134, "VASP's_error_percent": {"HSE06": -9, "r²SCAN": -22, "PBEsol": 8}}, "VASP's_error_in_b_in_HSE06_percent": 0}}, "¹⁷O": {"I": "5/2", "γ/2π_MHz/T": -5.774, "Q_barn": -0.0256, "natural_abundance_percent": 0.038, "tests_on_radicals": {"with s-like spin": {"all_electron_a_in_HSE06_MHz": -275, "VASP's_error_percent": {"HSE06": 3, "r²SCAN": 15, "PBEsol": 6}}, "with pure p spin": {"all_electron_a_in_HSE06_MHz": -58.8, "VASP's_error_percent": {"HSE06": 5, "r²SCAN": 69, "PBEsol": 19}}, "VASP's_error_in_b_in_HSE06_percent": 2}}}, "about_the_shells": "No symmetry was imposed on the runs. The approximate point group has those of the crystal's operations that keep the nearby atoms within 0.07 Å (0.2 Å in a flexible network, if its bonds match), and the main spins and their couplings within 15%, in HSE06 or on a mesh if one was run. Spins and tensors are averaged over it, since the supercell and its k-point often have less symmetry than the defect. Where they split like nuclei by more than that, the group found is too low. A shell is the nuclei of one element that lie about as far from the defect's middle and whose principal values match within about 5% of the largest, by symmetry or by chance. Its values are their mean, and its place, neighbours and axis are those of one of them. Only the defect's own atoms, those with the most spin and the most strongly coupled are given, and none that lies nearly as close to the defect's image in the next cell. The values are for one frozen structure, whose spin can be gathered on fewer atoms than ESR finds. A real centre that hops or tunnels between like distortions shows their average, and one on another of the host's sites may differ.", "approximate_point_group": "C1", "shells": [{"nucleus": "¹⁴N", "count": 1, "role": "the defect's own and the one with the most spin in HSE06", "place_Å": "0.03 -0.44 -0.40", "neighbours": "1 O at 1.40 Å and 2 Sn at 2.06 to 2.25 Å", "spin_on_each_atom": {"HSE06": 0.797, "DD-PBE0": 0.795, "r²SCAN": 0.78, "PBEsol": 0.706}, "spin_in_its_sphere_in_HSE06": {"s": 0.026, "p": 0.545}, "isotropic_a_MHz": {"HSE06": 43.8, "DD-PBE0": 43.2, "r²SCAN": 68.4, "PBEsol": 29.3}, "core's_part_of_a_in_HSE06_MHz": -42.3, "axial_b_MHz": {"HSE06": 41.3, "DD-PBE0": 41.2, "r²SCAN": 41.4, "PBEsol": 36.2}, "principal_values_in_HSE06_MHz": [126, 4.34, 0.73], "axis_of_b_in_HSE06": "0.75 0.42 -0.50", "quadrupole_coupling_eQVzz/h_MHz": {"HSE06": -5.1, "DD-PBE0": -5.11, "r²SCAN": -5.1, "PBEsol": -4.4}, "η_in_HSE06": 0.8}, {"nucleus": "¹¹⁹Sn", "count": 1, "place_Å": "1.77 -1.01 0.56", "from_the_nearest_atom_with_the_most_spin_Å": 2.06, "neighbours": "5 O at 1.94 to 2.44 Å and 1 N at 2.06 Å", "spin_on_each_atom": {"HSE06": -0.006, "DD-PBE0": -0.006, "r²SCAN": -0.007, "PBEsol": -0.004}, "spin_in_its_sphere_in_HSE06": {"s": -0.007, "p": -0.007, "d": 0.003, "f": 0.004}, "isotropic_a_MHz": {"HSE06": 333, "DD-PBE0": 329, "r²SCAN": 363, "PBEsol": 284}, "axial_b_MHz": {"HSE06": 4.47, "DD-PBE0": 4.38, "r²SCAN": 4.99, "PBEsol": 2.14}, "principal_values_in_HSE06_MHz": [342, 331, 326], "axis_of_b_in_HSE06": "0.95 -0.23 0.19"}, {"nucleus": "¹¹⁹Sn", "count": 1, "place_Å": "1.50 -0.92 -2.88", "from_the_nearest_atom_with_the_most_spin_Å": 2.93, "neighbours": "6 O at 2.01 to 2.20 Å", "spin_on_each_atom": {"HSE06": 0.01, "DD-PBE0": 0.01, "r²SCAN": 0.011, "PBEsol": 0.013}, "spin_in_its_sphere_in_HSE06": {"s": 0.005, "p": 0.007, "d": 0.006}, "isotropic_a_MHz": {"HSE06": -191, "DD-PBE0": -194, "r²SCAN": -239, "PBEsol": -275}, "axial_b_MHz": {"HSE06": -17.6, "DD-PBE0": -17.7, "r²SCAN": -17.9, "PBEsol": -19.9}, "principal_values_in_HSE06_MHz": [-227, -174, -173], "axis_of_b_in_HSE06": "-0.58 -0.37 0.72"}, {"nucleus": "¹¹⁹Sn", "count": 1, "place_Å": "-0.99 1.33 -1.32", "from_the_nearest_atom_with_the_most_spin_Å": 2.25, "neighbours": "5 O at 2.02 to 2.06 Å and 1 N at 2.25 Å", "spin_on_each_atom": {"HSE06": -0.004, "DD-PBE0": -0.004, "r²SCAN": -0.005, "PBEsol": -0.003}, "spin_in_its_sphere_in_HSE06": {"s": -0.004, "p": -0.005, "f": 0.002}, "isotropic_a_MHz": {"HSE06": 177, "DD-PBE0": 175, "r²SCAN": 197, "PBEsol": 185}, "axial_b_MHz": {"HSE06": 5.15, "DD-PBE0": 5.09, "r²SCAN": 6.26, "PBEsol": 4.12}, "principal_values_in_HSE06_MHz": [187, 172, 171], "axis_of_b_in_HSE06": "-0.38 0.77 -0.51"}, {"nucleus": "¹¹⁹Sn", "count": 1, "place_Å": "-1.08 -3.45 -1.20", "from_the_nearest_atom_with_the_most_spin_Å": 3.3, "neighbours": "6 O at 1.99 to 2.29 Å", "spin_on_each_atom": {"HSE06": 0.007, "DD-PBE0": 0.007, "r²SCAN": 0.008, "PBEsol": 0.009}, "spin_in_its_sphere_in_HSE06": {"s": 0.002, "p": 0.004, "d": 0.004}, "isotropic_a_MHz": {"HSE06": -80.1, "DD-PBE0": -82.0, "r²SCAN": -103, "PBEsol": -142}, "axial_b_MHz": {"HSE06": -11.3, "DD-PBE0": -11.4, "r²SCAN": -11.6, "PBEsol": -12.7}, "principal_values_in_HSE06_MHz": [-103, -69.6, -68.1], "axis_of_b_in_HSE06": "0.56 0.83 0.06"}, {"nucleus": "¹⁷O", "count": 1, "place_Å": "0.19 -1.55 -1.23", "from_the_nearest_atom_with_the_most_spin_Å": 1.4, "neighbours": "1 N at 1.40 Å and 3 Sn at 2.20 to 2.44 Å", "spin_on_each_atom": {"HSE06": 0.105, "DD-PBE0": 0.105, "r²SCAN": 0.103, "PBEsol": 0.118}, "spin_in_its_sphere_in_HSE06": {"s": 0.001, "p": 0.072}, "isotropic_a_MHz": {"HSE06": -10.1, "DD-PBE0": -9.91, "r²SCAN": -20.2, "PBEsol": -5.13}, "core's_part_of_a_in_HSE06_MHz": 13.4, "axial_b_MHz": {"HSE06": -20.1, "DD-PBE0": -20.1, "r²SCAN": -18.9, "PBEsol": -20.4}, "principal_values_in_HSE06_MHz": [-50.2, 11.7, 8.26], "axis_of_b_in_HSE06": "0.80 0.42 -0.44", "quadrupole_coupling_eQVzz/h_MHz": {"HSE06": -13.0, "DD-PBE0": -13.0, "r²SCAN": -13.0, "PBEsol": -12.0}, "η_in_HSE06": 0.81}, {"nucleus": "¹⁷O", "count": 1, "place_Å": "2.43 -0.14 -1.20", "from_the_nearest_atom_with_the_most_spin_Å": 2.55, "neighbours": "3 Sn at 2.07 to 2.09 Å", "spin_on_each_atom": {"HSE06": 0.048, "DD-PBE0": 0.048, "r²SCAN": 0.057, "PBEsol": 0.074}, "spin_in_its_sphere_in_HSE06": {"s": 0.001, "p": 0.042}, "isotropic_a_MHz": {"HSE06": -4.67, "DD-PBE0": -4.51, "r²SCAN": -7.89, "PBEsol": -3.07}, "core's_part_of_a_in_HSE06_MHz": 7.24, "axial_b_MHz": {"HSE06": -9.26, "DD-PBE0": -9.29, "r²SCAN": -10.6, "PBEsol": -12.6}, "principal_values_in_HSE06_MHz": [-23.2, 5.11, 4.06], "axis_of_b_in_HSE06": "0.69 -0.35 -0.63", "quadrupole_coupling_eQVzz/h_MHz": {"HSE06": 6.74, "DD-PBE0": 6.72, "r²SCAN": 6.36, "PBEsol": 6.23}, "η_in_HSE06": 0.25}, {"nucleus": "¹¹⁹Sn", "count": 1, "place_Å": "3.83 1.41 -1.20", "from_the_nearest_atom_with_the_most_spin_Å": 4.31, "neighbours": "6 O at 2.04 to 2.09 Å", "spin_on_each_atom": {"HSE06": 0.0, "DD-PBE0": 0.0, "r²SCAN": 0.0, "PBEsol": 0.0}, "isotropic_a_MHz": {"HSE06": 20.8, "DD-PBE0": 20.6, "r²SCAN": 25.6, "PBEsol": 24.5}, "axial_b_MHz": {"HSE06": 0.5, "DD-PBE0": 0.49, "r²SCAN": 0.52, "PBEsol": 0.52}, "principal_values_in_HSE06_MHz": [21.8, 20.5, 20.1], "axis_of_b_in_HSE06": "0.59 0.81 0.03"}], "agreement_between_methods": {"about": "Each is against HSE06. The overlap is 1 − Σ|s − s′|/Σ(|s| + |s′|) over all atoms, and is 1 where their spins are the same. The counts and the mean are over the shells above that have a principal value of 5 MHz or more in HSE06, and the mean is of the changes' sizes, in the principal value whose axis lies nearest to that of HSE06's largest. DD-PBE0 has nearly HSE06's share of exact exchange in this host, so their agreement is little test.", "DD-PBE0": {"overlap_of_the_atoms'_spins": 1.0, "shells_with_the_same_sign_of_a": "8 of 8", "same_strongest_shell": true, "mean_change_in_the_largest_principal_value_percent": 1}, "r²SCAN": {"overlap_of_the_atoms'_spins": 0.98, "shells_with_the_same_sign_of_a": "8 of 8", "same_strongest_shell": true, "mean_change_in_the_largest_principal_value_percent": 18}, "PBEsol": {"overlap_of_the_atoms'_spins": 0.91, "shells_with_the_same_sign_of_a": "8 of 8", "same_strongest_shell": false, "mean_change_in_the_largest_principal_value_percent": 23}}, "host_crystal": {"space_group": "P4_2/mnm", "primitive_cell_Å": ["0.0000 0.0000 3.2007", "4.7596 0.0000 0.0000", "0.0000 4.7596 0.0000"], "supercell_matrix": [[-2, 2, -1], [2, -1, -2], [-2, -2, 1]], "nearest_image_Å": 12.4}, "run_times": ["a rough start in PBEsol or PBEsol+U, an HSE06 relaxation, and the couplings in HSE06 and then in the three other methods, in VASP (120 atoms): 7,162 s on 16 vCPUs (AMD EPYC)."]}